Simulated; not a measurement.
{"formula": "Sc3RhGa12", "space_group": "P4/mmm", "property": "plasma frequency and Fermi velocity", "method": {"name": "r²SCAN", "program": "The DFT code and BoltzTraP2 26.3.1", "known_error": "In our tests on 28 metals, its plasma frequencies missed the measured ones by 13% in the median and were mostly too high, most of all in the magnets Fe and FeSn, at 1.7 and 2.6 times the measured."}, "notes": ["BoltzTraP2 interpolated the bands from 1309 irreducible k-points. The sums over the Fermi surface are at 300 K, without spin–orbit coupling. The plasma frequency is Drude's, unscreened. All electrons are taken to have one mean free path λ, which isn't calculated. Correlations that make electrons heavier are left out."], "structure": {"cell": {"a": 4.067, "c": 15.855}, "sites": [["Sc", "1a", 0, 0, 0], ["Sc", "2g", 0, 0, 0.2571], ["Rh", "1b", 0, 0, 0.5], ["Ga", "1c", 0.5, 0.5, 0], ["Ga", "1d", 0.5, 0.5, 0.5], ["Ga", "2h", 0.5, 0.5, 0.2574], ["Ga", "4i", 0, 0.5, 0.1285], ["Ga", "4i", 0, 0.5, 0.3888]], "relaxed_in": "r²SCAN", "starting_structure": "a calculated one from the Alexandria database"}, "values": {"plasma_frequency_eV": 4.43, "rms_fermi_velocity_1e5_m_per_s": 5.53, "resistivity_times_mean_free_path_1e-16_ohm_m2": 14.9, "lowest_plasma_frequency_eV": 3.26, "highest_plasma_frequency_eV": 4.91, "resistivity_times_mean_free_path_along_best_axis_1e-16_ohm_m2": 12.6, "resistivity_times_mean_free_path_along_worst_axis_1e-16_ohm_m2": 23.4}, "ground_state": {"method": "r²SCAN", "program": "dft", "energy_above_hull_meV_per_atom": 90, "magnetic_order": "none"}, "notes_on_the_results": {"notes": ["The plasma frequency is 4.91 eV in the ab plane and 3.26 along c, with a root mean square of 4.43. On their own k-mesh, these sums have 0.40 states per eV and atom at the Fermi level.", "The resistivity times λ is 12.6 × 10⁻¹⁶ Ω m² in the ab plane and 23.4 along c, with a harmonic mean of 14.9."]}, "run_times": {"this_property": ["r²SCAN single point with band energies, 9 runs (16 atoms, 196 k-points): from 5 s (bands at 40 k-points) to 79 s (bands at 320 k-points) on 16 vCPUs, summing to 5.7 min.", "BoltzTraP2, band interpolation and Boltzmann transport, 5 runs (16 atoms, 7 bands): from 4 s (40 irreducible k-points) to 14 s (1,309 irreducible k-points) on 4 vCPUs (AMD EPYC), summing to 33 s.", "Together these used 93 vCPU-minutes."]}}